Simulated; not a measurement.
{"formula": "GaZrMoO6", "space_group": "P4_2nm", "property": "magnetic ground state among collinear orders", "method": {"name": "r²SCAN+U (U = 2.7 eV on Mo)", "program": "dft", "known_error": "On oxides and halides with a U in our tests, it told rightly whether a magnet has a net moment or is an antiferromagnet in 158 of 184, missed measured ordered moments by 0.3 μB on average, and gave an order to 10 of 11 that really have none. Its competing phases and elements may have used any of our builds. Put on one zero, their energies agreed within 0.13 meV per atom in nine of ten, but about one magnetic run in fifty ended in another state."}, "notes": ["The moments are spins alone, and a site's is that within a sphere whose radius is about 0.4 of its atom's shortest bond. That holds only a third to three quarters of a 4d or 5d ion's spin.", "The gap in r²SCAN+U may be too narrow, but a U on Mo or W can also open a gap in a crystal that is really a metal.", "A U can give moments to a compound with one d electron that really has none, as it does the metal SrVO₃, and VO₂, whose ions really pair."], "caution": "Some of these results are doubtful; see the notes after them.", "structure": {"cell": {"a": 4.663, "c": 9.373}, "sites": [["Ga", "2a", 0, 0, 0], ["Zr", "2a", 0, 0, 0.3385], ["Mo", "2a", 0, 0, 0.6686], ["O", "4c", 0.1868, 0.1868, 0.833], ["O", "4c", 0.2026, 0.2026, 0.5049], ["O", "4c", 0.2088, 0.2088, 0.1598]], "relaxed_in": "r²SCAN+U (U = 2.7 eV on Mo)", "starting_structure": "a calculated one from the Alexandria database"}, "values": {"magnetic_order": "antiferromagnetic", "kind_of_order_is_decided_in_this_method": true, "net_moment_μB_per_formula_unit": 0.0, "site_moments_μB": {"Mo": [0.55, -0.55]}, "list_of_orders": [{"order": "the ground state's order (spins opposed in none of the Mo–Mo pairs at 4.66 Å and all at 5.73 Å)", "energy_meV_per_magnetic_atom": -6.7}, {"order": "spins opposed in all of the Mo–Mo pairs at 4.66 Å and half at 5.73 Å", "energy_meV_per_magnetic_atom": -6.6}, {"order": "spins opposed in half of the Mo–Mo pairs at 4.66 Å and half at 5.73 Å", "energy_meV_per_magnetic_atom": -4.0}, {"order": "spins opposed in none of the Mo–Mo pairs at 4.66 Å and half at 5.73 Å", "energy_meV_per_magnetic_atom": -3.4}, {"order": "parallel spins", "energy_meV_per_magnetic_atom": 0}]}, "ground_state": {"method": "r²SCAN+U", "program": "dft", "energy_above_hull_meV_per_atom": 61}, "notes_on_the_results": {"notes": ["By their coarse meshes of k-points, the list's energies can be several meV off.", "Spins are parallel out to 4.66 Å, and opposed in all of the Mo–Mo pairs at 5.73 Å and in none at 6.59 Å. The spins form alternating (001) layers, 4.7 Å apart.", "This is the lowest state found from eight collinear starts. The list's distances and energies, per Mo, are from rougher runs with fewer k-points, on the structure relaxed from parallel spins. With the full k-points, and relaxed only where that promised a gain, this state lies 6.7 meV per Mo below parallel spins. Relaxing this order promised next to no gain, so its structure is the one to which the parallel start relaxed. The list leaves out further states, from +0.5 up.", "The electrons with a U may settle in several states, and this is the lowest that a search found in this cell."]}}